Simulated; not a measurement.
{"formula": "Nd2OSeF2", "space_group": "P6_3/m", "property": "elastic stiffness", "method": {"name": "r²SCAN, from the stresses under strains of about 1% with the atoms relaxed, at 0 K", "program": "our DFT code", "known_error": "In our tests of r²SCAN on semiconductors and insulators without moments, the bulk modulus was typically 6% from the measured one (167 crystals), and the shear modulus 4%, mostly too high (57)."}, "notes": ["The constants are the independent ones, in Voigt's notation, with x along a and y in the plane of a and b.", "The first three moduli are a polycrystal's, as Hill's means of Reuss's and Voigt's bounds, and they give the sound speeds and the Debye temperature. The hydrostatic bulk modulus is a single crystal's, in the limit of zero pressure. The minimum conductivity is Cahill's estimate of what vibrations alone would carry in the same solid fully disordered, at high temperature, and isn't the crystal's.", "An elastically stable crystal can still have unstable vibrations.", "With 4f held in the core, any softening from those electrons' order or their response to a strain is left out. In our tests on 19 such crystals of trivalent lanthanides, eight of them elements, the bulk modulus was typically 4% from the measured one.", "The remaining notes are on the crystal's structure and ground state.", "Nd is calculated as trivalent, with its 4f electrons held in the core, so their moment and levels are left out. Its PAW file is pslibrary's, regenerated with an added f projector that was set by agreement with VASP.", "The gap in r²SCAN is usually too narrow, but the 4f levels that are left out, above all Pr's and Tb's, can really lie inside a wide gap, and make the real one narrower still."], "structure": {"cell": {"a": 13.825, "c": 3.89}, "sites": [["Nd", "6h", 0.0552, 0.289, 0.25], ["Nd", "6h", 0.1191, 0.6038, 0.25], ["O", "6h", 0.4272, 0.0149, 0.25], ["Se", "6h", 0.4861, 0.2813, 0.25], ["F", "6h", 0.0672, 0.7522, 0.25], ["F", "6h", 0.2097, 0.108, 0.25]], "relaxed_in": "r²SCAN", "starting_structure": "a calculated one from the Materials Project"}, "values": {"bulk_modulus_GPa": 89.6, "shear_modulus_GPa": 47.8, "young_modulus_GPa": 122, "poisson_ratio": 0.27, "elastically_stable": true, "elastic_constants_GPa": {"C11": 141, "C12": 56.5, "C13": 57.3, "C33": 189, "C44": 49.3}, "density_g_per_cm3": 6.52, "hydrostatic_bulk_modulus_GPa": 88.8, "bulk_modulus_bounds_GPa": [88.8, 90.3], "shear_modulus_bounds_GPa": [47.4, 48.1], "universal_anisotropy_index": 0.1, "bulk_over_shear_modulus": 1.87, "young_moduli_along_x_y_z_GPa": [111, 111, 156], "linear_compressibilities_along_x_y_z_per_TPa": [4.28, 4.28, 2.69], "longitudinal_sound_speed_km_per_s": 4.85, "transverse_sound_speed_km_per_s": 2.71, "mean_sound_speed_km_per_s": 3.01, "debye_temperature_K": 343, "minimum_lattice_thermal_conductivity_W_per_m_K": 0.83}, "ground_state": {"method": "r²SCAN", "program": "our DFT code", "energy_above_hull_meV_per_atom": 0, "magnetic_order_without_4f_moments": "none"}, "run_times": {"this_property": ["Our DFT code, r²SCAN relaxation in a fixed cell for the elastic constants, 5 runs (36 atoms, 72 k-points): from 30 s (4 steps) to 3.5 min (5 steps) on 16 vCPUs, summing to 9.2 min."]}}